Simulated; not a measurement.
{"formula": "B2AsP", "space_group": "P-4m2", "property": "point defect", "of": {"defect": "B vacancy"}, "method": {"name": "r²SCAN supercell at one k-point, searched from several starting structures in PBEsol, corrected for its size, and set against HSE06's band edges", "program": "VASP 6.6.1, with our DFT code for the band edges and the permittivity, and pydefect 0.10.1 for the correction"}, "notes": ["Charges from +3 to −3 were calculated, in a supercell of 68 atoms whose images lie 9.9 Å apart. There, at one mean-value k-point, away from Γ, VASP relaxed 40 defect structures with PBEsol, and then, with r²SCAN, the best at each charge that the defect held. A relaxation stops, often at its first step in the second functional, once it is predicted to gain under 4 meV more in the first or 8 meV in the second, and that gain is counted. One that runs out of steps may have up to 50 meV left. The size correction (after Kumagai and Oba) uses a static permittivity of 9.1 to 9.2 by axis.", "The remaining notes are on the crystal's structure and ground state.", "The gap in r²SCAN is typically 20 to 30% too narrow, by our tests."], "caution": "Some of these results are doubtful; see the notes after them.", "values": {"host_band_gap_eV": 1.8, "stable_charges": [0, -1, -2], "further_charges_may_be_stable": true, "transition_levels": [{"charges": "0/-1", "above_valence_band_eV": 0.86, "below_conduction_band_eV": 0.95}, {"charges": "-1/-2", "above_valence_band_eV": 1.34, "below_conduction_band_eV": 0.46}], "formation_energy_with_fermi_level_at_valence_band_top_eV": {"0": 3.29, "-1": 4.14, "-2": 5.49, "-3": 7.45}, "formation_energy_with_fermi_level_in_mid_gap_eV": 3.24, "growth_for_these_energies": {"favours_the_defect": "most", "chemical_potentials_from_elements_at_0_K_eV": {"B": -0.26}, "in_equilibrium_with": ["the phases into which the crystal would decompose, in its place", "solid BP from the Materials Project", "solid B₆P from the Materials Project"]}, "unpaired_electrons": {"0": null, "-1": null, "-2": 1}, "capture_of_a_carrier": {"charge_before": 0, "captures": "electron", "zero_phonon_line_eV": 0.95, "relaxation_energy_eV": 0.1, "mean_phonon_energy_meV": 55, "huang_rhys_factor": 1.8, "classical_barrier_to_nonradiative_capture_eV": 1.88, "emission_peak_if_radiative_eV": 0.85, "emission_width_at_300_K_eV": 0.19}}, "structure": {"cell": {"a": 3.293, "c": 4.661}, "sites": [["B", "2g", 0, 0.5, 0.2624], ["As", "1a", 0, 0, 0], ["P", "1c", 0.5, 0.5, 0.5]], "relaxed_in": "r²SCAN", "starting_structure": "a calculated one from the Alexandria database"}, "ground_state": {"method": "r²SCAN", "program": "our DFT code", "energy_above_hull_meV_per_atom": 29, "magnetic_order": "none"}, "notes_on_the_results": {"notes": ["Aligned by the mean electrostatic potential, HSE06's valence-band top lies 0.34 eV below r²SCAN's, and its conduction-band bottom 0.16 eV above r²SCAN's, whose gap is 1.31 eV with the supercell's settings. Unless it is said below, a deep level stays put while those edges move, so its depth changes by that edge's shift.", "No positive state was found to be stable in the gap (though the crossing (+1/0) lies only 0.07 eV inside the valence band).", "At a charge of −2, with one unpaired electron and 35% of the atoms' spin on one As, its 2 nearest P (at first 1.98 Å away) move about 0.05 Å outwards, and its 2 nearest As (at first 2.05 Å away) move about 0.1 Å inwards. At a charge of −1, with two unpaired electrons and 52% of the atoms' spin on two As and one P, its 2 nearest P (at first 1.98 Å away) move about 0.05 Å outwards, and its 2 nearest As (at first 2.05 Å away) move about 0.05 Å inwards. At a charge of 0, with three unpaired electrons and 57% of the atoms' spin on two P and two As, its 2 nearest P (at first 1.98 Å away) move about 0.1 Å outwards, and its 2 nearest As (at first 2.05 Å away) move about 0.05 Å inwards.", "These energies put the crystal 29 meV per atom above its competing phases of other formulas, which is within the functional's error, so it is taken as level with them, which narrows the chemical potentials' range or fixes them.", "At a charge of 0 the defect can capture an electron from the conduction-band bottom, which frees 0.95 eV. The atoms then move, by 1.0 amu^½ Å in mass-weighted distance, and give 0.10 eV to phonons, so the emission peaks at 0.85 eV. By the forces that set off that motion, the phonons' mean energy is 55 meV, and so the Huang–Rhys factor is 1.8. That makes the band 0.17 eV wide at half its height in the cold, and 0.19 eV at 300 K. The two states' parabolas cross 1.9 eV up, which is the classical barrier to capture without light. Any error in HSE06's gap passes into these energies. Stiff modes rule the phonons' mean energy, so the Huang–Rhys factor is a lower bound. In our tests in GaN, this method's emission peaks were 0.15 to 0.9 eV too low.", "At a charge of −1 or above, the vacancy's holes can bond the anions around it in many ways. So further starting structures brought those anions together, or moved one towards the empty site. The most promising new structures, if any, were also relaxed in r²SCAN, and count where it finds them clearly lower. A still lower one isn't ruled out. The spin isn't settled, since with one unpaired electron the charge of 0 lies only about 0.03 eV higher than with three; and with no unpaired electrons the charge of −1 lies only about 0.04 eV higher than with two.", "The closed shell at a charge of −3 didn't come out stable, but may be, since in r²SCAN the size correction and the valence-band top's move to HSE06's come to over two thirds of its level's height.", "These numbers aren't settled, and are only for information. With the Fermi level at the valence-band top, the formation energy came out at 4.66 eV at a charge of +2 and 3.36 eV at +1.", "With the Fermi level at the valence-band top, the formation energy is 4.63 eV at a charge of +3. By these runs that charge is never stable, and in a larger cell the defect may not keep it.", "The size correction reaches 2.2 eV, so the energy at a charge of −3 is less sure. Each charge's spin was chosen at a k-point that splits degenerate levels, and in PBEsol unless another came close there, so a higher one may be the true one."], "on_the_method": {"known_error": "This sort of defect wasn't checked systematically, but donors' levels deeper than 0.1 eV were 0.4 eV from measured ones on average, and anion vacancies' 0.6 eV; formation energies were 0.5 eV off for Schottky and Frenkel pairs, nearly all in halides, and a like calculation of neutral oxygen vacancies was 0.8 eV off."}}, "run_times": {"this_property": ["Our DFT code, r²SCAN single point (4 atoms, 245 k-points): 5 s on 4 vCPUs (Intel Xeon).", "Our DFT code, HSE06 single point with band energies (4 atoms, 256 k-points, bands at 3 k-points): 16 s on 16 vCPUs (Intel Xeon).", "Our DFT code, r²SCAN single point with band energies (4 atoms, 567 k-points, bands at 4 k-points): 7 s on 4 vCPUs (Intel Xeon).", "Our DFT code, r²SCAN DFPT Γ-point phonons, permittivity and Born charges with their ground state (4 atoms, 490 k-points, 1,690-point k-mesh for the density and further k-points of its own for the field's response): 53 s on 4 vCPUs (AMD EPYC).", "pydefect, finite-size charge corrections, 50 runs: 2 to 4 s each on 4 vCPUs, summing to 2.1 min.", "Its runs, timed or not, include those on the perfect crystal, and any on an element, but not those behind its hull of competing phases."]}}